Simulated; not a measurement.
{"formula": "KLi2AsO4", "space_group": "I-42m", "property": "effective masses", "method": {"name": "r²SCAN without spin–orbit coupling or phonons, as the bare bands' conductivity masses, averaged over each edge's carriers at 300 K", "program": "The DFT code and BoltzTraP2 26.3.1", "known_error": "We have no test on bands as narrow as its holes', whose masses depend strongly on the functional, and whose real carriers often hop as small polarons, while in our tests the electrons' masses of 12 semiconductors were 8% off HSE06's."}, "notes": ["A carrier's mass is the harmonic mean over directions.", "The distance to the next band is the least at one k-point, among the states within 0.1 eV of the edge.", "Coordinates of k are in the reciprocal axes of the conventional cell.", "The remaining notes are on the crystal's structure and ground state.", "The gap in r²SCAN is typically 20 to 30% too narrow, by our tests."], "structure": {"cell": {"a": 5.298, "c": 7.053}, "sites": [["K", "2a", 0, 0, 0], ["Li", "4d", 0, 0.5, 0.25], ["As", "2b", 0, 0, 0.5], ["O", "8i", 0.1832, 0.1832, 0.3584]], "relaxed_in": "r²SCAN", "starting_structure": "a calculated one from the Alexandria database"}, "values": {"electron_mass_mₑ": 0.55, "electron_masses_by_direction_mₑ": {"in the ab plane": 0.59, "along c": 0.49}, "electron_density_of_states_mass_mₑ": 0.55, "effective_density_of_conduction_states_at_300_K_per_cm3": 1e+19, "conduction_bottom_at": "Γ", "distance_to_the_next_conduction_band_eV": 3.37, "hole_mass_mₑ": 5.0, "hole_masses_by_direction_mₑ": {"in the ab plane": 4.2, "along c": 8.0}, "hole_density_of_states_mass_mₑ": 13, "effective_density_of_valence_states_at_300_K_per_cm3": 1.2e+21, "valence_top_at": "zone-boundary point k = (0.5, 0.5, 0)", "distance_to_the_next_valence_band_eV": 0.0}, "ground_state": {"method": "r²SCAN", "program": "dft", "energy_above_hull_meV_per_atom": 40, "magnetic_order": "none"}, "run_times": {"this_property": ["r²SCAN single point with band energies, 4 runs (8 atoms, 5×5×5 k-mesh): from 6 s (bands at 3 k-points) to 20 s (bands at 151 k-points) on 4 vCPUs (Intel Xeon), summing to 58 s.", "r²SCAN single point with band energies, 2 runs (8 atoms, 5×5×5 k-mesh, bands at 320 k-points): 10 to 12 s each on 16 vCPUs (Intel Xeon).", "BoltzTraP2, band interpolation and Boltzmann transport (8 atoms, 4 bands, 457 irreducible k-points): 36 s on 4 vCPUs (AMD EPYC).", "Together these used 12 vCPU-minutes."]}}